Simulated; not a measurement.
{"formula": "C14H9BrN2", "space_group": "P2_1", "property": "electric field gradients and quadrupole couplings", "method": {"name": "r²SCAN+rVV10", "program": "dft", "known_error": "In our tests on 74 crystals, 83 quadrupole couplings of various elements lay typically 10% from the measured ones, and within 25% four times in five, though small ones can be far off."}, "notes": ["The gradients are for atoms at rest. Vzz is the tensor's principal value of largest size. A coupling is the size of eQVzz/h, for the isotope's tabulated quadrupole moment Q (Stone, IAEA, INDC(NDS)-0833, 2021). A site's number counts its element's sites in the structure's order.", "Our tests had no ²H, and no ¹⁴N in a molecule. Where water or a CH₃, NH₃ or NH₄ group turns, a measured coupling is an average, and can be far smaller.", "The remaining notes are on the crystal's structure and ground state.", "In a crystal of molecules, the gap in r²SCAN+rVV10 was typically 35 to 45% narrower than by G₀W₀ in our tests."], "structure": {"cell": {"a": 9.373, "b": 4.894, "c": 12.175, "beta": 105.65}, "sites": [["C", "2a", 0.0299, 0, 0.3806], ["C", "2a", 0.0422, 0.2519, 0.8224], ["C", "2a", 0.0864, 0.1164, 0.9284], ["C", "2a", 0.1007, 0.0722, 0.2944], ["C", "2a", 0.1104, 0.1791, 0.7353], ["C", "2a", 0.1933, 0.9176, 0.9472], ["C", "2a", 0.216, 0.2855, 0.3137], ["C", "2a", 0.2192, 0.9723, 0.7549], ["C", "2a", 0.2569, 0.4379, 0.415], ["C", "2a", 0.2587, 0.8477, 0.8597], ["C", "2a", 0.2876, 0.3397, 0.2288], ["C", "2a", 0.3654, 0.6387, 0.4299], ["C", "2a", 0.395, 0.541, 0.244], ["C", "2a", 0.4346, 0.692, 0.3445], ["H", "2a", 0.0353, 0.1699, 0.9954], ["H", "2a", 0.0593, 0.1021, 0.463], ["H", "2a", 0.2045, 0.4022, 0.483], ["H", "2a", 0.2263, 0.8135, 0.0288], ["H", "2a", 0.2579, 0.2213, 0.1509], ["H", "2a", 0.27, 0.9199, 0.6877], ["H", "2a", 0.396, 0.7559, 0.5084], ["H", "2a", 0.4492, 0.5785, 0.1771], ["H", "2a", 0.4818, 0.3503, 0.6442], ["N", "2a", 0.0632, 0.9479, 0.1943], ["N", "2a", 0.0723, 0.3106, 0.6333], ["Br", "2a", 0.406, 0.5714, 0.8921]], "relaxed_in": "r²SCAN+rVV10", "starting_structure": "a measured one from the Crystallography Open Database"}, "values": {"sites": {"C1": {"Vzz_1e21_V_per_m2": 3.39, "asymmetry": 0.51}, "C2": {"Vzz_1e21_V_per_m2": 2.49, "asymmetry": 0.76}, "C3": {"Vzz_1e21_V_per_m2": 3.1, "asymmetry": 0.16}, "C4": {"Vzz_1e21_V_per_m2": 2.92, "asymmetry": 0.31}, "C5": {"Vzz_1e21_V_per_m2": 2.32, "asymmetry": 0.75}, "C6": {"Vzz_1e21_V_per_m2": 2.82, "asymmetry": 0.39}, "C7": {"Vzz_1e21_V_per_m2": 2.47, "asymmetry": 0.52}, "C8": {"Vzz_1e21_V_per_m2": 2.27, "asymmetry": 0.08}, "C9": {"Vzz_1e21_V_per_m2": 3.1, "asymmetry": 0.1}, "C10": {"Vzz_1e21_V_per_m2": -3.42, "asymmetry": 0.57}, "C11": {"Vzz_1e21_V_per_m2": 3.23, "asymmetry": 0.12}, "C12": {"Vzz_1e21_V_per_m2": 2.93, "asymmetry": 0.13}, "C13": {"Vzz_1e21_V_per_m2": 3.06, "asymmetry": 0.14}, "C14": {"Vzz_1e21_V_per_m2": 3.2, "asymmetry": 0.12}, "H1": {"Vzz_1e21_V_per_m2": 2.82, "asymmetry": 0.04, "isotope": "2H", "quadrupole_coupling_size_MHz": 0.195, "highest_NQR_line_MHz": 0.148}, "H2": {"Vzz_1e21_V_per_m2": 2.59, "asymmetry": 0.08, "isotope": "2H", "quadrupole_coupling_size_MHz": 0.179, "highest_NQR_line_MHz": 0.138}, "H3": {"Vzz_1e21_V_per_m2": 2.75, "asymmetry": 0.08, "isotope": "2H", "quadrupole_coupling_size_MHz": 0.19, "highest_NQR_line_MHz": 0.146}, "H4": {"Vzz_1e21_V_per_m2": 2.82, "asymmetry": 0.05, "isotope": "2H", "quadrupole_coupling_size_MHz": 0.195, "highest_NQR_line_MHz": 0.148}, "H5": {"Vzz_1e21_V_per_m2": 2.9, "asymmetry": 0.04, "isotope": "2H", "quadrupole_coupling_size_MHz": 0.2, "highest_NQR_line_MHz": 0.152}, "H6": {"Vzz_1e21_V_per_m2": 2.88, "asymmetry": 0.06, "isotope": "2H", "quadrupole_coupling_size_MHz": 0.199, "highest_NQR_line_MHz": 0.153}, "H7": {"Vzz_1e21_V_per_m2": 2.86, "asymmetry": 0.06, "isotope": "2H", "quadrupole_coupling_size_MHz": 0.197, "highest_NQR_line_MHz": 0.151}, "H8": {"Vzz_1e21_V_per_m2": 2.88, "asymmetry": 0.05, "isotope": "2H", "quadrupole_coupling_size_MHz": 0.199, "highest_NQR_line_MHz": 0.152}, "H9": {"Vzz_1e21_V_per_m2": 2.89, "asymmetry": 0.05, "isotope": "2H", "quadrupole_coupling_size_MHz": 0.2, "highest_NQR_line_MHz": 0.153}, "N1": {"Vzz_1e21_V_per_m2": -9.91, "asymmetry": 0.33, "isotope": "14N", "quadrupole_coupling_size_MHz": 4.9, "highest_NQR_line_MHz": 4.08}, "N2": {"Vzz_1e21_V_per_m2": -9.8, "asymmetry": 0.4, "isotope": "14N", "quadrupole_coupling_size_MHz": 4.84, "highest_NQR_line_MHz": 4.11}, "Br": {"Vzz_1e21_V_per_m2": 74.8, "asymmetry": 0.09, "Vzz_axis": "towards a neighbouring C", "isotope": "79Br", "quadrupole_coupling_size_MHz": 558, "highest_NQR_line_MHz": 280}}}, "ground_state": {"method": "r²SCAN+rVV10", "program": "dft", "energy_above_hull_meV_per_atom": 266, "magnetic_order": "none"}, "notes_on_the_results": {"notes": ["Among the atoms of Br, Vzz lies along 2 different directions.", "By Löwdin's projections, Br's p orbital along the axis of Vzz holds 1.20 electrons, and the two across it 1.94 each on average. These counts move charge from anions to cations, so they compare only between sites with like neighbours, and to about 0.03 electron. In our tests such counts followed large changes of a gradient, but not always those of about 10%.", "The remaining notes are on the crystal's structure and ground state.", "Its volume ends 6% smaller than in the measured structure from which it began. The calculation leaves out thermal and zero-point expansion."]}, "run_times": {"this_property": ["r²SCAN+rVV10 single point with electric field gradients (52 atoms, 72 k-points): 25 s on 16 vCPUs (AMD EPYC).", "r²SCAN+rVV10 single point (52 atoms, 72 k-points): 37 s on 16 vCPUs (AMD EPYC).", "Together these used 17 vCPU-minutes."]}}